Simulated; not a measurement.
{"formula": "Zr2Pt2GaSb", "space_group": "I-42d", "property": "point defect", "of": {"defect": "interstitial H"}, "method": {"name": "r²SCAN supercell at one k-point, searched from several starting structures in PBEsol, corrected for its size, and set against HSE06's band edges", "program": "VASP 6.6.1, with our DFT code for the band edges and the permittivity, and pydefect 0.10.1 for the correction", "known_error": "Hydrogen's levels were 0.07 eV from measured ones on average in eight semiconductors; formation energies were 0.5 eV off for Schottky and Frenkel pairs, nearly all in halides, and a like calculation of neutral oxygen vacancies was 0.8 eV off."}, "notes": ["H₂ is taken as no richer than at 1000 K and 1 bar, and all else is at 0 K.", "Only its likeliest places were calculated, so a lower one may have been missed. Only the nearest neighbours are listed, so longer bonds may be left out.", "The remaining notes are on the crystal's structure and ground state.", "In an intermetallic compound, boride, carbide or silicide of a transition metal, the gap in r²SCAN can be too wide as well as too narrow.", "With spin–orbit coupling a gap in r²SCAN is usually too narrow, so it needn't be nearer the real one than the gap without."], "structure": {"cell": {"a": 6.292, "c": 12.567}, "sites": [["Zr", "8c", 0, 0, 0.2446], ["Pt", "8d", 0.2443, 0.25, 0.125], ["Ga", "4a", 0, 0, 0], ["Sb", "4b", 0, 0, 0.5]], "relaxed_in": "r²SCAN", "starting_structure": "a calculated one from the Open Quantum Materials Database"}, "values": {"host_band_gap_eV": 1.4, "stable_charges": [1, -1], "transition_levels": [{"charges": "+1/-1", "above_valence_band_eV": 0.99, "below_conduction_band_eV": 0.41}], "formation_energy_with_fermi_level_at_valence_band_top_eV": {"+1": 0.64, "-1": 2.61}, "formation_energy_with_fermi_level_in_mid_gap_eV": 1.34, "growth_for_these_energies": {"favours_the_defect": "most", "chemical_potentials_from_elements_at_0_K_eV": {"H": -0.71}, "in_equilibrium_with": ["H₂ gas at 1000 K and 1 bar"]}}, "ground_state": {"method": "r²SCAN", "program": "our DFT code", "energy_above_hull_meV_per_atom": 0, "magnetic_order": "none"}, "notes_on_the_results": {"notes": ["Charges from +1 to −1 were calculated, in a supercell of 60 atoms whose images lie 11.8 Å apart. There, at one mean-value k-point, away from Γ, VASP relaxed 13 defect structures with PBEsol, and then, with r²SCAN, the best at each charge that the defect held. A relaxation stops, often at its first step in the second functional, once it is predicted to gain under 4 meV more in the first or 8 meV in the second, and that gain is counted. One that runs out of steps may have up to 50 meV left. The size correction (after Kumagai and Oba) uses a static permittivity of 20.", "Aligned by the mean electrostatic potential, HSE06's valence-band top lies 0.19 eV below r²SCAN's, and its conduction-band bottom level with r²SCAN's, whose gap is 1.22 eV with the supercell's settings. These values leave out spin–orbit coupling, which narrows the ground state's gap by 0.13 eV. Unless it is said below, a deep level stays put while those edges move, so its depth changes by that edge's shift.", "The level (+1/−1) takes more than one electron at once (negative U), and there the charge 0 lies 0.38 eV higher by a hydrogen-like estimate.", "At a charge of +1, it has 1 Pt at 1.69 Å and 1 Ga at 1.92 Å. At a charge of −1, it has 2 Zr at 2.19 to 2.27 Å and 2 Ga at 2.55 Å."]}, "run_times": {"this_property": ["Our DFT code, r²SCAN single point (12 atoms, 36 k-points): 10 s on 4 vCPUs (AMD EPYC).", "Our DFT code, HSE06 single point with band energies (12 atoms, 75 k-points, bands at 2 k-points): 2.3 min on 16 vCPUs (AMD EPYC).", "Our DFT code, r²SCAN single point with band energies (12 atoms, 75 k-points, bands at 4 k-points): 13 s on 4 vCPUs (AMD EPYC).", "Our DFT code, r²SCAN DFPT Γ-point phonons, permittivity and Born charges with their ground state (12 atoms, 5×5×5 k-mesh, further k-points of its own for the field's response): 69 s on 16 vCPUs (AMD EPYC).", "pydefect, finite-size charge corrections, 13 runs: 1 to 3 s each on 4 vCPUs (AMD EPYC), summing to 28 s.", "Its runs, timed or not, include those on the perfect crystal, and any on an element, but not those behind its hull of competing phases."]}}